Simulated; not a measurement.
{"formula": "ZnBr2", "space_group": "I4_1/acd", "property": "refractive index and optical absorption", "method": {"name": "r²SCAN+rVV10 by independent particles, moved to HSE06's gap, without excitons, local fields, phonons or spin–orbit coupling", "program": "dft", "known_error": "In our tests on 54 crystals with direct gaps over 1.2 eV, it missed the refractive index measured below the gap by 3% on average, while Abbe numbers were about a quarter too high, and absorption near the edge was often only half the measured."}, "notes": ["The onsets rest on HSE06's gap, which is too narrow in such halides, and leave out excitons, which lower a real edge and so take back part of that error. In our tests on five, that gap lay from 1.5 eV under the measured edge of absorption to 0.3 above it.", "The remaining notes are on the crystal's structure and ground state.", "The gap of a halide in r²SCAN+rVV10 is typically 25 to 35% too narrow, by our tests."], "caution": "Some of these results are doubtful; see the notes after them.", "values": {"refractive_index_at_long_wavelengths": 1.88, "electronic_permittivity": 3.55, "refractive_index_at_589_nm": 1.93, "birefringence_at_long_wavelengths": 0.002, "birefringence_at_589_nm": 0.002, "abbe_number": 30, "onset_of_direct_absorption_at_1_per_μm_eV": 4.54, "onset_above_band_gap_eV": 0.02, "onset_of_direct_absorption_at_10_per_μm_eV": 5.32, "direct_absorption_at_589_nm_per_μm": 0, "efficiency_of_an_ideal_solar_cell_0.5_μm_thick_by_direct_absorption_percent": 0.0}, "measured": ["Measured: refractive index 1.818 (at 589 nm)."], "structure": {"origin_choice": 2, "cell": {"a": 11.204, "c": 21.837}, "sites": [["Zn", "32g", 0.1159, 0.1244, 0.3128], ["Br", "16d", 0, 0.25, 0.0042], ["Br", "16e", 0.2429, 0, 0.25], ["Br", "32g", 0.0082, -0.0015, 0.8755]], "relaxed_in": "r²SCAN+rVV10", "starting_structure": "a measured one from the Crystallography Open Database"}, "ground_state": {"method": "r²SCAN+rVV10", "program": "dft", "energy_above_hull_meV_per_atom": 0, "magnetic_order": "none"}, "notes_on_the_results": {"notes": ["Every transition is moved up by 0.78 eV, which makes the least direct gap 4.52 eV, as in HSE06. That is also its band gap.", "The transition across r²SCAN+rVV10's least direct gap, at Γ, is allowed: its Kane energy 2|p|²/m is 7.29 eV, as a mean over polarisations (7.2 across c and 7.6 along c). That is summed over the 3 transitions within about 0.03 eV of the lowest.", "The polarisations' onsets lie close together: their spread, from where one reaches 1 per μm to where all do, is 0.01 eV.", "Up to 12 eV, the mean ε₂, smoothed by 0.1 eV, has a peak of 5.5 at 9.1 eV.", "Spin–orbit coupling, which is left out, narrows the least direct gap by 0.18 eV, and may move the onsets by as much."]}, "run_times": {"this_property": ["HSE06 single point with band energies (48 atoms, 9 k-points, bands at 4 k-points): 60 s on 32 vCPUs (AMD EPYC).", "r²SCAN+rVV10 single point with independent-particle optics (48 atoms, 16 k-points, 449 bands, k·p interpolation between the k-points): 1.8 min on 16 vCPUs (AMD EPYC).", "r²SCAN+rVV10 single point with independent-particle optics (48 atoms, 16 k-points, 1 k-point for the optics, 117 empty bands): 57 s on 16 vCPUs (AMD EPYC).", "Together these used 76 vCPU-minutes."]}}